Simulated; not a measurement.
{"formula": "Ag2Al2Se3S", "space_group": "C2", "property": "band gap under pressure", "method": {"name": "r²SCAN, from cells of slightly less and more volume with the shape and atoms relaxed, at 0 K", "program": "dft", "known_error": "In our tests of r²SCAN on nine mostly stiff crystals without moments, the gap's dE/d ln V was on average 1.0 eV from the measured one and its dE/dP 7 meV per GPa, though a soft crystal's error per GPa can be many times that."}, "notes": ["The remaining notes are on the crystal's structure and ground state.", "r²SCAN puts Cu's and Ag's filled d levels too high, so such a compound's gap is typically 0.6 to 1.1 eV too narrow, and can close."], "caution": "Some of these results are doubtful; see the notes after them.", "structure": {"cell": {"a": 12.224, "b": 5.982, "c": 5.884, "beta": 118.28}, "sites": [["Ag", "4c", 0.1159, 0, 0.842], ["Al", "4c", 0.1233, 0.4893, 0.3776], ["Se", "2a", 0, 0.707, 0], ["Se", "4c", 0.2539, 0.7352, 0.7203], ["S", "2b", 0, 0.2961, 0.5]], "relaxed_in": "r²SCAN", "starting_structure": "a calculated one from the Open Quantum Materials Database"}, "values": {"gap_slope_with_pressure_meV_per_GPa": null, "gap_slope_with_log_volume_eV": null, "least_direct_gap_slope_with_log_volume_eV": null, "hydrostatic_bulk_modulus_GPa": 55.2}, "ground_state": {"method": "r²SCAN", "program": "dft", "energy_above_hull_meV_per_atom": 3, "band_gap_eV": 1.96, "magnetic_order": "none"}, "notes_on_the_results": {"notes": ["With 2% less and more volume (steps of 0.02 in ln V), and the shape and atoms relaxed, the pressure changes by +1.07 and −1.14 GPa, which is a bulk modulus of 55.2 GPa. Each 1% of volume changes a by 0.32%, b by 0.16% and c by 0.39%, and the angles too.", "The r²SCAN gap changes by +87 meV when squeezed and by −68 meV when stretched. Those make no single slope. The squeezed side alone gives a dE/d ln V of −4.35 eV and the stretched side −3.39, and neither counts as a result.", "The least direct gap changes by +87 meV when squeezed and by −68 meV when stretched. Those make no single slope. The squeezed side alone gives a dE/d ln V of −4.35 eV and the stretched side −3.39, and neither counts as a result."]}, "run_times": {"this_property": ["r²SCAN relaxation in a fixed cell, 9 runs (8 atoms, 200 k-points): from 19 s (4 steps) to 50 s (7 steps) on 16 vCPUs, summing to 4.6 min.", "r²SCAN single point with band energies, 3 runs (8 atoms, 60 k-points, bands at 64 k-points): 12 to 15 s each on 4 vCPUs (AMD EPYC), summing to 39 s.", "Together these used 77 vCPU-minutes."]}}